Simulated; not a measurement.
{"formula": "AmAgZnP2", "space_group": "P3m1", "property": "magnetic ground state among collinear orders", "method": {"name": "r²SCAN", "program": "dft", "known_error": "On compounds of Ce, Yb and the actinides in our tests, it told rightly whether a magnet has a net moment or is an antiferromagnet in 29 of 41, and gave moments to 30 of 43 that have no magnetic order."}, "notes": ["The moments are spins alone, and a site's is that within a sphere whose radius is about 0.4 of its atom's shortest bond.", "A label such as P1 counts that element's sites, in the structure's order.", "The values with spin–orbit coupling rest on a further run, with no atom moved and the spins started along c. All the others leave it out.", "The polarisation is averaged over about 0.1 eV.", "Nearly all the compounds of Am from which the hull is built are copies of like elements' compounds, so a missing competing phase is likelier than usual.", "A partly filled 5f shell has several states in r²SCAN, and a calculation can end in one that is up to 0.1 eV per atom above the lowest, with another gap and another ranking of the magnetic orders. In our tests, r²SCAN's volumes for metals with moments on americium ran from 4 to 15% too large. In our tests against measurement, r²SCAN bound trivalent americium too weakly, by about 0.8 eV for each Am atom, and tetravalent by 0.4. So it can make americium divalent where it really isn't.", "The moments on americium are the spins alone, without the orbital moment. In trivalent americium, the usual kind, the orbital moment cancels the spin, so americium may really have no moment.", "r²SCAN can give a metal moments that are too large, or that the real one lacks, and can choose the wrong order."], "caution": "Some of these results are doubtful; see the notes after them.", "structure": {"cell": {"a": 4.109, "c": 6.743}, "sites": [["Am", "1a", 0, 0, 0], ["Ag", "1b", "1/3", "2/3", 0.3626], ["Zn", "1c", "2/3", "1/3", 0.6183], ["P", "1b", "1/3", "2/3", 0.7456], ["P", "1c", "2/3", "1/3", 0.2377]], "relaxed_in": "r²SCAN", "starting_structure": "a guess, made by putting other elements into another crystal's structure, with its cell estimated from like compounds, by learned potentials and a fit to DFT's volumes"}, "values": {"magnetic_order": "ferromagnetic", "kind_of_order_is_decided_in_this_method": false, "net_moment_μB_per_formula_unit": 6.07, "magnetisation_T": 0.72, "site_moments_μB": {"Am": 6.07, "Ag": -0.06, "P1": -0.09, "P2": -0.16}, "spin_polarisation_at_fermi_level_percent": 79, "with_spin_orbit": {"sizes_of_spin_moments_μB": {"Am": 5.83, "P": 0.11}, "net_spin_moment_μB_per_formula_unit": 5.89}, "without_it_on_the_same_k_points": {"sizes_of_spin_moments_μB": {"Am": 6.07, "P": 0.13}, "net_spin_moment_μB_per_formula_unit": 6.07}, "list_of_orders": [{"order": "parallel spins", "energy_meV_per_magnetic_atom": 0}, {"order": "spins opposed in none of the Am–Am pairs at 4.11 Å, all at 6.74 Å and none at 7.12 Å", "energy_meV_per_magnetic_atom": 2.7}, {"order": "spins opposed in 1/3 of the Am–Am pairs at 4.11 Å, all at 6.74 Å and 2/3 at 7.12 Å", "energy_meV_per_magnetic_atom": 49}, {"order": "spins opposed in 2/3 of the Am–Am pairs at 4.11 Å, none at 6.74 Å and 2/3 at 7.12 Å", "energy_meV_per_magnetic_atom": 75}]}, "ground_state": {"method": "r²SCAN", "program": "dft", "energy_above_hull_meV_per_atom": 28}, "notes_on_the_results": {"notes": ["By their coarse meshes of k-points, the list's energies can be several meV off.", "The magnetic order is undecided, since the lowest states are too close to rank with confidence. One of them has opposed spins and no net moment, and the values are for another.", "This is the lowest state found from seven collinear starts. The list's distances and energies, per Am, are from rougher runs with fewer k-points, on the structure relaxed from parallel spins. With the two compared states relaxed and with the full k-points, the best other state lies 3.3 meV per Am higher. The list leaves out further states, from +79 up.", "It isn't a half-metal: the minority spin has a gap of 1.34 eV, but the Fermi level lies 0.24 eV below it. DFT can miss strong correlation in the 5f bands of americium, so the real states at the Fermi level may be quite different."]}}